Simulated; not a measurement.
{"formula": "CaScAlSiO6", "space_group": "P2_1/c", "property": "spin–orbit splittings at the band edges", "method": {"name": "r²SCAN with spin–orbit coupling", "program": "dft", "known_error": "In our tests on 11 semiconductors with no atom heavier than tellurium, r²SCAN's split-off energies were typically 5% under the measured ones (in Carrier and Wei, arXiv:cond-mat/0403409), while its gaps are usually too narrow, and its spin splittings have had only one test against measurement (Sakano et al., arXiv:1205.3005)."}, "notes": ["The bands, and so the gap, were made self-consistent with spin–orbit coupling, with no atom moved.", "The crystal has an inversion, which with time reversal keeps every level twofold, so no band's spins are split.", "Coordinates of k are in the reciprocal axes of the conventional cell.", "The remaining notes are on the crystal's structure and ground state.", "The gap in r²SCAN is typically 20 to 30% too narrow, by our tests."], "values": {"r²SCAN_gap_without_the_coupling_eV": 5.56, "r²SCAN_gap_with_the_coupling_eV": 5.56, "valence_top_at": "Γ", "conduction_bottom_at": "near k = (0.46, 0, −0.5)", "valence_spin_splitting_meV": 0, "valence_spin_splitting_coefficient_α_eV_Å": 0, "conduction_spin_splitting_meV": 0, "conduction_spin_splitting_coefficient_α_eV_Å": 0}, "structure": {"cell": {"a": 5.457, "b": 8.997, "c": 9.921, "beta": 106.01}, "sites": [["Ca", "4e", 0.2492, 0.1887, 0.4976], ["Sc", "4e", 0.2593, 0.5965, 0.5013], ["Al", "4e", 0.4447, 0.5895, 0.2109], ["Si", "4e", 0.0592, 0.5939, 0.7925], ["O", "4e", 0.0177, 0.0916, 0.8792], ["O", "4e", 0.0342, 0.7457, 0.3604], ["O", "4e", 0.1334, 0.5141, 0.1487], ["O", "4e", 0.3483, 0.5271, 0.8552], ["O", "4e", 0.4645, 0.0909, 0.1066], ["O", "4e", 0.4666, 0.7447, 0.6287]], "relaxed_in": "r²SCAN", "starting_structure": "a calculated one from the Materials Project"}, "ground_state": {"method": "r²SCAN", "program": "dft", "energy_above_hull_meV_per_atom": 11, "magnetic_order": "none"}, "notes_on_the_results": {"notes": ["Without the coupling, neither edge is a threefold level that lies clear of the other bands, so no split-off energy is given."]}, "run_times": {"this_property": ["r²SCAN+SOC single point with band energies (40 atoms, 24 k-points, with a search for the band edges over many further k-points): 41 s on 16 vCPUs (AMD EPYC)."]}}